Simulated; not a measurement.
{"formula": "K3Fe2(PO4)3", "space_group": "C2/c", "property": "magnetic ground state among collinear orders", "method": {"name": "r²SCAN+U (U = 2.5 eV on Fe)", "program": "dft", "known_error": "On oxides and halides with a U in our tests, it told rightly whether a magnet has a net moment or is an antiferromagnet in 158 of 184, missed measured ordered moments by 0.3 μB on average, and gave an order to 10 of 11 that really have none. Its competing phases and elements may have used any of our builds. Put on one zero, their energies agreed within 0.13 meV per atom in nine of ten, but about one magnetic run in fifty ended in another state."}, "notes": ["The moments are spins alone, and a site's is that within a sphere whose radius is about 0.4 of its atom's shortest bond.", "A label such as Fe1 counts that element's sites, in the structure's order.", "In our tests on oxides, the gap in r²SCAN with a U missed measured ones by 0.5 eV on average, and was about as often too wide as too narrow."], "caution": "Some of these results are doubtful; see the notes after them.", "structure": {"cell": {"a": 16.321, "b": 9.472, "c": 16.752, "beta": 118.59}, "sites": [["K", "4c", 0.25, 0.25, 0], ["K", "4e", 0, 0.2268, 0.25], ["K", "8f", 0.078, 0.1083, 0.6807], ["K", "8f", 0.2065, 0.3644, 0.5822], ["Fe", "8f", 0.0317, 0.2567, 0.0333], ["Fe", "8f", 0.1792, 0.4868, 0.8247], ["P", "8f", 0.0143, 0.4746, 0.8776], ["P", "8f", 0.1259, 0.0251, 0.4812], ["P", "8f", 0.194, 0.2732, 0.1898], ["O", "8f", 0.023, 0.3605, 0.5832], ["O", "8f", 0.0426, 0.3873, 0.4322], ["O", "8f", 0.0638, 0.4848, 0.2167], ["O", "8f", 0.0744, 0.1285, 0.5132], ["O", "8f", 0.0964, 0.1274, 0.9877], ["O", "8f", 0.1009, 0.4137, 0.8759], ["O", "8f", 0.1113, 0.1751, 0.1703], ["O", "8f", 0.1098, 0.054, 0.3859], ["O", "8f", 0.1583, 0.3681, 0.105], ["O", "8f", 0.2198, 0.3122, 0.7994], ["O", "8f", 0.2305, 0.3555, 0.28], ["O", "8f", 0.2322, 0.0406, 0.5501]], "relaxed_in": "r²SCAN+U (U = 2.5 eV on Fe)", "starting_structure": "a calculated one from the Materials Project"}, "values": {"magnetic_order": "antiferromagnetic", "kind_of_order_is_decided_in_this_method": true, "net_moment_μB_per_formula_unit": 0.0, "site_moments_μB": {"Fe1": [4.0, -4.0], "Fe2": [3.93, -3.93], "O1": [0.08, -0.08], "O2": [0.08, -0.08], "O3": [0.08, -0.08], "O4": [0.09, -0.09], "O5": [0.06, -0.06], "O6": [0.08, -0.08], "O7": [0.06, -0.06], "O9": [0.06, -0.06], "O10": [0.1, -0.1], "O11": [0.07, -0.07], "O12": [0.09, -0.09]}, "list_of_orders": [{"order": "the ground state's order (spins opposed in all of the Fe1–Fe1 pairs at 4.74 Å, all of the Fe1–Fe2 pairs at 4.74 Å, none at 4.93 Å and all of the Fe2–Fe2 pairs at 6.85 Å)", "energy_meV_per_magnetic_atom": -11.2}, {"order": "spins opposed in none of the Fe1–Fe1 pairs at 4.74 Å, none of the Fe1–Fe2 pairs at 4.74 Å, all at 4.93 Å and all of the Fe2–Fe2 pairs at 6.85 Å", "energy_meV_per_magnetic_atom": -11.0}, {"order": "spins opposed in half of the Fe1–Fe1 pairs at 4.74 Å, 3/4 of the Fe1–Fe2 pairs at 4.74 Å, 1/4 at 4.93 Å and all of the Fe2–Fe2 pairs at 6.85 Å", "energy_meV_per_magnetic_atom": -10.7}, {"order": "parallel spins", "energy_meV_per_magnetic_atom": 0}]}, "ground_state": {"method": "r²SCAN+U", "program": "dft", "energy_above_hull_meV_per_atom": 0}, "notes_on_the_results": {"notes": ["By their coarse meshes of k-points, the list's energies can be several meV off.", "Spins are opposed in all of the Fe1–Fe1 pairs at 4.74 Å and in all of the Fe1–Fe2 pairs at 4.74 Å. The spins form alternating (001) layers, 1.0 to 2.2 Å apart.", "This is the lowest state found from 50 collinear starts. The list's distances and energies, per Fe, are from rougher runs with fewer k-points, on the structure relaxed from parallel spins. With the full k-points, and relaxed only where that promised a gain, this state lies 11.2 meV per Fe below parallel spins. Relaxing this order promised next to no gain, so its structure is the one to which the parallel start relaxed. The list leaves out further states, from −10.6 up."]}}